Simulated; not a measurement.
{"formula": "K4NiP2S8", "space_group": "P-1", "property": "orbital make-up of the electronic states", "method": {"name": "r²SCAN+rVV10, with Löwdin's projections of the states", "program": "our DFT code", "known_error": "In our tests on 61 crystals, our DFT code and VASP agreed within 0.05 eV on a centre and 1 point on a share nine times in ten, but another choice of orbitals often changes a share by 10 to 60% of itself, and typically moves a centre by 0.1 eV, or by 0.3 for an early metal's d and 0.7 for a metal's p."}, "notes": ["Our DFT code projects the states on free atoms' orbitals, made orthogonal by Löwdin's method, and our own script averages over energy, so counts and shares are approximate.", "A shell's centre is the mean energy of the middle 80% of its filled states, over all its element's atoms, and its marks are the means around their 10% and 90% points. Its count includes its share of the bonds, so a formally empty shell has one too.", "Energies are from the valence-band top, and states are counted down to −12 eV, or −17 for K 3p, P 3p and S 3p. A shell may have gaps between its marks, so its centre is a mean and needn't be a level. Weight in a distant band can pull a mark far out, and the centre too.", "The shares of the highest filled and the lowest empty state are means over any states that are degenerate with them. Those within 0.3 eV can differ, since a flatter band nearby can outweigh that state.", "The rest of the states lies in shells that aren't named, such as most elements' outer s, or in no orbital, as between the atoms. Most metals' empty p shells aren't projected on, so their neighbours' counts and shares take in part of that weight.", "The remaining notes are on the crystal's structure and ground state.", "The gap in r²SCAN+rVV10 is typically 20 to 30% too narrow, by our tests."], "values": {"filled_shells": {"K 3p": {"electrons_per_atom": 6.0, "centre_eV": -13.44, "lower_mark_eV": -13.7, "upper_mark_eV": -13.0}, "Ni 3d": {"electrons_per_atom": 8.7, "centre_eV": -1.1, "lower_mark_eV": -3.4, "upper_mark_eV": -0.1}, "P 3p": {"electrons_per_atom": 2.8, "centre_eV": null, "lower_mark_eV": null, "upper_mark_eV": -4.6}, "S 3p": {"electrons_per_atom": 4.7, "centre_eV": -2.74, "lower_mark_eV": -6.0, "upper_mark_eV": -0.9}}, "shares_within_0.3_eV_of_the_valence_band_top_percent": {"Ni 3d": 65, "S 3p": 33, "the rest": 2}, "shares_within_0.3_eV_of_the_conduction_band_bottom_percent": {"S 3p": 45, "Ni 3d": 42, "P 3p": 2, "the rest": 10}, "shares_of_the_highest_filled_state_percent": {"Ni 3d": 59, "S 3p": 39, "the rest": 2}, "shares_of_the_lowest_empty_state_percent": {"S 3p": 43, "Ni 3d": 43, "P 3p": 2, "the rest": 12}}, "structure": {"cell": {"a": 6.357, "b": 6.815, "c": 8.865, "alpha": 87.06, "beta": 79.28, "gamma": 83.51}, "sites": [["K", "2i", 0.2697, 0.7691, 0.5037], ["K", "2i", 0.2878, 0.3242, 0.1343], ["Ni", "1a", 0, 0, 0], ["P", "2i", 0.1666, 0.2613, 0.7355], ["S", "2i", 0.1434, 0.8078, 0.1704], ["S", "2i", 0.2287, 0.5203, 0.8071], ["S", "2i", 0.2298, 0.2471, 0.5042], ["S", "2i", 0.3135, 0.024, 0.8482]], "relaxed_in": "r²SCAN+rVV10", "starting_structure": "a calculated one from the Open Quantum Materials Database"}, "ground_state": {"method": "r²SCAN+rVV10", "program": "our DFT code", "energy_above_hull_meV_per_atom": 5, "magnetic_order": "none"}, "notes_on_the_results": {"notes": ["Part of P 3p lies far down, among the s bands, which pull its lower mark down to −13.5 eV, and can pull its centre too, which comes out at −8.01 eV, so neither is given as a value.", "The highest energy at which K 3p holds most of the states is −13.12 eV, with no empty range between that and the next filled states."]}, "run_times": {"this_property": ["Our DFT code, r²SCAN+rVV10 single point with density of states (15 atoms, 48 k-points, 504-point k-mesh for the density of states): 45 s on 16 vCPUs (AMD EPYC)."]}}